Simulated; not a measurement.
{"formula": "AgPt2Se3", "space_group": "P-3m1", "property": "relaxed structure and formation energy", "method": {"name": "r²SCAN", "program": "our DFT code", "known_error": "On compounds other than oxides and halides in our tests, it missed measured formation enthalpies by 0.06 eV per atom and volumes by 1.6% on average. Its competing phases and elements may have used any of our builds. Put on one zero, their energies agreed within 0.13 meV per atom in nine of ten, but about one magnetic run in fifty ended in another state."}, "notes": ["A learned potential took the relaxation's first steps, and DFT finished it. No distortion of lower symmetry was looked for, except any that an order of spins or orbitals brings, so the crystal may be unstable against one.", "The values with spin–orbit coupling rest on a further run, with no atom moved. All the others leave it out. In our tests on six compounds, our DFT code and VASP differed by 0.01 eV per atom on average in the coupling's effect on the formation energy.", "The hull is built from a list of measured and predicted phases of these elements, in the same method. Most of those were relaxed by a learned potential and then loosely by DFT, which in a few left the potential's cell as it was.", "In our tests the cohesive energies of 22 transition metals missed by 0.4 eV per atom on average, and a compound carries its elements' errors in proportion.", "A label such as Pt1 counts that element's sites, in the structure's order.", "The formation energy is relative to fcc Ag, fcc Pt and trigonal Se.", "Our list of phases has no other structure of this formula, so none was compared.", "r²SCAN puts Cu's and Ag's filled d levels too high, so such a compound's gap is typically 0.6 to 1.1 eV too narrow, and can close."], "caution": "Some of these results are doubtful; see the notes after them.", "structure": {"cell": {"a": 7.42, "c": 5.248}, "sites": [["Ag", "2d", "1/3", "2/3", 0.3497], ["Pt", "1a", 0, 0, 0], ["Pt", "3e", 0.5, 0, 0], ["Se", "6i", 0.1729, 0.8271, 0.7605]], "relaxed_in": "r²SCAN", "before_relaxation": {"source": "a calculated one, made by putting other elements into a structure from the Materials Project or the Crystallography Open Database and relaxing it with the learned potential PET-OMat", "space_group": "P-3m1", "cell": {"a": 7.461, "c": 5.271}, "sites": [["Ag", "2d", "1/3", "2/3", 0.354], ["Pt", "1a", 0, 0, 0], ["Pt", "3e", 0.5, 0, 0], ["Se", "6i", 0.1727, 0.8273, 0.7582]]}}, "values": {"formation_energy_eV_per_atom": -0.38, "energy_above_hull_meV_per_atom": 0, "cohesive_energy_eV_per_atom": 4.02, "band_gap_eV": 0.29, "gap_is_direct": false, "least_direct_gap_eV": 0.34, "density_g_per_cm3": 9.75, "volume_Å3_per_atom": 20.86, "magnetic_order": "none", "formation_energy_with_spin_orbit_eV_per_atom": -0.363, "band_gap_with_spin_orbit_eV": 0.23, "least_direct_gap_with_spin_orbit_eV": 0.35, "dimensions_of_bonding": 3, "is_polar": false, "nearest_neighbours_Å": {"Pt–Se": 2.45, "Ag–Pt": 2.82}, "neighbours": {"Ag": "3 Pt at 2.82 Å and 3 Se at 2.98 Å", "Pt1": "6 Se at 2.55 Å [PtSe₆ octahedron, angles 82 to 98°]", "Pt2": "4 Se at 2.45 Å and 2 Ag at 2.82 Å [PtSe₄ square, angles 86 to 94°]", "Se": "3 Pt (2 at 2.45 and 1 at 2.55 Å) and 1 Ag at 2.98 Å"}, "shortest_distances_of_other_pairs_Å": {"Pt–Pt": 3.71}, "lowest_mixture_of_other_formulas": [{"formula": "PtSe2", "space_group": "P-3m1", "share_of_atoms": 0.631, "formation_energy_eV_per_atom": -0.458, "structure_is_from": "the Materials Project"}, {"formula": "PtAg7", "space_group": "Fm-3m", "share_of_atoms": 0.191, "formation_energy_eV_per_atom": -0.026, "structure_is_from": "Alexandria"}, {"formula": "Pt5Se4", "space_group": "P2_1/c", "share_of_atoms": 0.179, "formation_energy_eV_per_atom": -0.375, "structure_is_from": "the Materials Project"}], "energy_above_that_mixture_meV_per_atom": -19}, "notes_on_the_results": {"notes": ["With a gap as narrow as this crystal's, r²SCAN can put the wrong valley lowest, as it does in Ge.", "Through its 3 Se, Ag shares edges with 3 Pt, and corners with 3 Pt. Through its 6 Se, Pt1 shares edges with 6 Pt, and corners with 6 Ag. Through its 4 Se, Pt2 shares edges with 2 Ag and 2 Pt, and corners with 4 Pt (Pt–Se–Pt 98°).", "The relaxed crystal is itself among the listed phases, one from Alexandria.", "No lower state came from starting with parallel or opposed spins.", "The band gap is indirect, from a point near k = (0.33, 0.33, 0.27) to M. The least direct gap lies at M. Here k is in the reciprocal axes of the conventional cell.", "Spin–orbit coupling changes the gap by at most a third, and on average narrows the direct gaps by under a third of the least one, so the bands are taken not to be inverted by it."]}, "run_times": {"relaxation_and_ground_state": ["Our DFT code, r²SCAN single point, 9 runs: from 9 s (12 atoms, 60 k-points, light settings) to 26 s (24 atoms, 36 k-points, spin-polarised, light settings) on 4 vCPUs (AMD EPYC), summing to 2.1 min.", "Our DFT code, r²SCAN single point, 2 runs (24 atoms, spin-polarised, light settings): 13 s (30 k-points) and 16 s (36 k-points) on 16 vCPUs (AMD EPYC).", "Our DFT code, r²SCAN relaxation (12 atoms, 96 k-points, 5 steps): 17 s on 4 vCPUs (AMD EPYC).", "Our DFT code, r²SCAN single point with band energies (12 atoms, 150 k-points, bands at 71 k-points): 11 s on 16 vCPUs (AMD EPYC).", "Our DFT code, r²SCAN single point with band energies (12 atoms, 150 k-points, bands at 34 k-points): 23 s on 4 vCPUs (AMD EPYC).", "Our DFT code, r²SCAN+SOC single point with band energies, 2 runs (12 atoms, 60 k-points): 13 s (bands at 10 k-points) and 24 s (with a search for the band edges over many further k-points) on 16 vCPUs (AMD EPYC).", "Together these used 32 vCPU-minutes."]}}